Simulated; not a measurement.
{"formula": "Ba3CaPb2O6", "space_group": "P-3m1", "property": "electric field gradients and quadrupole couplings", "method": {"name": "r²SCAN", "program": "dft", "known_error": "In our tests on 74 crystals, 83 quadrupole couplings of various elements lay typically 10% from the measured ones, and within 25% four times in five, though small ones can be far off."}, "notes": ["The gradients are for atoms at rest. Vzz is the tensor's principal value of largest size. A coupling is the size of eQVzz/h, for the isotope's tabulated quadrupole moment Q (Stone, IAEA, INDC(NDS)-0833, 2021). A site's number counts its element's sites in the structure's order.", "Spin–orbit coupling is left out, which can move the gradients at and beside Pb. In our tests it moved some heavy elements' by next to nothing, and Bi's in Bi₂Se₃ by over half.", "We haven't compared a gradient at Pb with measurement, so the known error doesn't cover it.", "The remaining notes are on the crystal's structure and ground state.", "The gap in r²SCAN is typically 20 to 30% too narrow, by our tests."], "structure": {"cell": {"a": 6.219, "c": 7.011}, "sites": [["Ba", "1a", 0, 0, 0], ["Ba", "2d", "1/3", "2/3", 0.3925], ["Ca", "1b", 0, 0, 0.5], ["Pb", "2d", "1/3", "2/3", 0.874], ["O", "6i", 0.1709, 0.8291, 0.6978]], "relaxed_in": "r²SCAN", "starting_structure": "a calculated one from the Alexandria database"}, "values": {"sites": {"Ba1": {"Vzz_1e21_V_per_m2": -24.6, "asymmetry": 0.0, "isotope": "137Ba", "quadrupole_coupling_size_MHz": 140, "highest_NQR_line_MHz": 70.1}, "Ba2": {"Vzz_1e21_V_per_m2": -3.19, "asymmetry": 0.0, "isotope": "137Ba", "quadrupole_coupling_size_MHz": 18.2, "highest_NQR_line_MHz": 9.09}, "Ca": {"Vzz_1e21_V_per_m2": -1.07, "asymmetry": 0.0, "isotope": "43Ca", "quadrupole_coupling_size_MHz": 1.05, "highest_NQR_line_MHz": 0.225}, "Pb": {"Vzz_1e21_V_per_m2": -46.5, "asymmetry": 0.0}, "O": {"Vzz_1e21_V_per_m2": 4.98, "asymmetry": 0.5, "Vzz_axis": "along its bonds to Ca and Pb", "isotope": "17O", "quadrupole_coupling_size_MHz": 3.08, "highest_NQR_line_MHz": 0.885}}}, "ground_state": {"method": "r²SCAN", "program": "dft", "energy_above_hull_meV_per_atom": 18, "magnetic_order": "none"}, "notes_on_the_results": {"notes": ["By Löwdin's projections, O's p orbital along the axis of Vzz holds 1.56 electrons, and the two across it 1.72 each on average. These counts move charge from anions to cations, so they compare only between sites with like neighbours, and to about 0.03 electron. In our tests an imbalance of under 0.2 electron followed the gradient poorly."]}, "run_times": {"this_property": ["r²SCAN single point with electric field gradients (12 atoms, 180 k-points): 13 s on 4 vCPUs (Intel Xeon).", "r²SCAN single point (12 atoms, 180 k-points): 24 s on 4 vCPUs (Intel Xeon).", "Together these used 2.5 vCPU-minutes."]}}